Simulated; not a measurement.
{"stack_from_the_bottom_up": "RhAl(110) | 7 atomic planes of N-terminated TiN(111) | RhAl(110)", "subject": "The electrical resistance and the adhesion of a thin crystalline layer between two conductors, as at the floor of a via in a chip's wiring.", "series": ["Conductors on both sides of 7 atomic planes of N-terminated TiN(111) (what changes is the conductor, and with it the match of the lattices)", "Liners between two crystals of RhAl(110) (what changes is the liner, which is one sheet, a film of about 1 nm, or a few such films)"], "method": {"structure": "Plane-wave PAW r²SCAN in our DFT code, at 0 K, with a smooth cutoff centred on 510 eV and no spin–orbit coupling. The slab has 190 atoms and 76 Å², with vacuum beyond it and a dipole correction. Its crystals share one plane lattice, at which each bulk was relaxed along the normal. Each lead's outer planes keep that bulk's spacing, and the upper ones move as one block. The rest was relaxed with 10 k-points in the plane and 0.2 eV of Gaussian smearing, without spin.", "search": "The learned potentials PET-MAD-XS and PET-MAD proposed forms, in 360 relaxations and short anneals. Those varied each crystal's translation and twin, and the number of each lead's atoms at its face (by whole formula units), which come from or go to its bulk. 2 of 2 independent searches ended within 0.01 J/m² of PET-MAD's lowest. r²SCAN relaxed 5 forms, and the lowest that kept both leads' crystals whole is given. The faces, their terminations and orientation, and the repeat were chosen, and not searched. The interfaces were kept sharp, so mixing and reaction weren't tried.", "resistance": "Landauer transmission at zero bias between two semi-infinite perfect crystals, from plane-wave PAW DFT in our DFT code, in r²SCAN, PBEsol and LAK (the meta-GGA of Lebeda, Aschebrock and Kümmel), all on one structure. The junction's potential comes from a slab of 310 atoms, with about 15 Å or more of each crystal, k-points that span 38 Å or more, a Gaussian smearing of 0.1 eV and no search for lower electronic states. Each crystal's potential comes from a bulk run of its own. The plane waves fade out smoothly around 510 eV in r²SCAN, 480 eV in PBEsol and 570 eV in LAK. The conductance per area, G, is averaged over the electrons' energies at 300 K, with the atoms at rest, and is summed over 74 inequivalent k-points in r²SCAN, on a fixed mesh of 18×8. With G₁ and G₂ the perfect crystals' ballistic conductances, the specific resistance is 1/G − (1/G₁ + 1/G₂)/2, a formula that takes the arriving electrons' directions to be randomised. 1 fΩ m² is 10⁻¹⁵ Ω m².", "adhesion": "The work of adhesion parts two materials. A bare lead is left with a perfect, pure face, for which any atoms come from or go to its bulk, and a film stays on its other side. The stack has the same layers from both ends, so only its upper side was parted. Each half keeps the stack's plane lattice, and was shaken and relaxed by r²SCAN, with no search for reconstructions. The energies are single points with 22 k-points and 0.15 eV of smearing, extrapolated to none, each with a search for lower electronic states, which tries other magnetic orders in r²SCAN only. PBEsol and RPBE use r²SCAN's structures, scaled evenly to their own mean volume of the two leads."}, "checks_and_errors": {"resistance": "This method missed its lab check. On sharp joins of 27 pairs of elemental metals, the main method differed from the resistances measured in cold, mostly sputtered multilayers by a factor of 1.8 on average, with 16 too high, and several off by over threefold. A magnet counted by a quarter of the sum of its two spins' resistances. Without the 4 pairs that mix most in those samples the mean factor was 1.6. Where two pairs' measurements differ by over 75%, it ordered them rightly 83% of the time. Through a layer of h-BN it was many orders of magnitude under the one measurement, whose transferred sheet may not have been in clean contact. We found no usable measurement for a conducting liner, a residue or a compound's join. As a second code, SIESTA with TBtrans repeated 88 of our smaller junctions in PBEsol, on the same structures and by the same formula. Of those, 53 had a liner or residue, and 81 were drawn at random. It gave no result on 2 more. It hadn't finished 2 more. Our DFT code's whole resistance differed from SIESTA's by a median 1.9%, and by at most 17%.", "adhesion": "Works of adhesion missed our lab check, on 12 similar pairs, nearly all with Cu. Clean cells at 0 K differed from the measurements, most of which were made hot, by 99% of their size on average (10 too high).", "our_tests_of_these_stacks": "In 12 stacks, longer leads with refined k-points moved the resistance by under 4%, but by 9% through graphene. In eight, denser k-points moved the work by under 1%. Relaxing 4 Å more of each lead moved the work by up to 3%, and the resistance by up to 4% in six joins and by 5, 9 and 21% through three crystalline films. In 11 such stacks drawn at random, a search of twice the effort from another seed found a form over 0.01 J/m² lower once, by 0.08 J/m². The match matters more: Mo(001) | TiN(001) | Mo(001) had about three times the resistance and twice the adhesion with Mo[100] along TiN[110], atom for atom, as with their cube axes aligned, at 8:9 cells. ", "limits": "The film has no vacancies or grain boundaries, and its atoms are at rest, so it lacks a real film's own resistivity, and its resistance needn't rise with its thickness. A real liner is often amorphous, off its formula or oxidised. A small repeat has no widely spaced misfit dislocations, and fixes the crystals' orientation and strain."}, "layers_in_r²SCAN": {"lower RhAl": {"crystal": "CsCl type", "surface_cells": 6, "principal_strains_in_the_plane_percent": [0.8, 0.2], "strain_along_the_normal_percent": -0.4}, "TiN": {"crystal": "rock salt", "surface_cells": 10, "principal_strains_in_the_plane_percent": [-0.3, -1.7], "height_from_its_lowest_atom_to_its_highest_A": 7.46, "mean_and_largest_distance_of_an_atom_from_its_crystal's_site_A": [0.09, 0.23], "least_angle_between_its_closest_rows_of_metal_atoms_and_those_of_the_crystal_below_deg": 19}, "upper RhAl": {"crystal": "CsCl type", "surface_cells": 6, "principal_strains_in_the_plane_percent": [0.8, 0.2], "strain_along_the_normal_percent": -0.4, "least_angle_between_its_closest_rows_of_metal_atoms_and_those_of_the_crystal_below_deg": 19}, "atoms_added_to_the_lower_and_the_upper_lead's_perfect_face": [0, 0]}, "resistance": {"by_method": {"r²SCAN": {"specific_resistance_fOhm_m2": 5.57, "conductance_per_fOhm_m2": 0.1245, "perfect_crystal's_ballistic_conductance_per_fOhm_m2": 0.405, "percent_of_channels_reflected": 69.3, "change_in_the_resistance_on_every_other_k_point_percent": -2.5}, "PBEsol": {"specific_resistance_fOhm_m2": 5.02, "conductance_per_fOhm_m2": 0.1346, "perfect_crystal's_ballistic_conductance_per_fOhm_m2": 0.415, "percent_of_channels_reflected": 67.6, "change_in_the_resistance_on_every_other_k_point_percent": -2.9}, "LAK": {"specific_resistance_fOhm_m2": 6.14, "conductance_per_fOhm_m2": 0.115, "perfect_crystal's_ballistic_conductance_per_fOhm_m2": 0.391, "percent_of_channels_reflected": 70.6, "change_in_the_resistance_on_every_other_k_point_percent": 0.8}}, "range_across_methods_as_percent_of_their_mean": 20.2, "what_it_adds_to_a_via_of_10_by_10_nm_in_r²SCAN_ohm": 55.7}, "adhesion": {"TiN | upper RhAl": {"work_of_adhesion_J_m2": {"r²SCAN": 2.1, "PBEsol": 2.57, "RPBE": 1.41}, "work_functions_of_the_parted_faces_in_r²SCAN_eV": {"lower half": 6.95, "upper half": 4.9}}}, "other_low_forms": [{"r²SCAN_energy_over_the_given_form_J_m2": 0.024, "r²SCAN_specific_resistance_fOhm_m2": 5.37}], "with_copper_for_comparison": {"Cu(111) | 7 atomic planes of N-terminated TiN(111) | Cu(111)": {"specific_resistance_fOhm_m2": {"r²SCAN": 2.62, "PBEsol": 2.2, "LAK": 2.89}, "work_of_adhesion_J_m2": {"r²SCAN": 1.85, "PBEsol": 2.19, "RPBE": 0.94}}}, "bonds_and_charges_in_r²SCAN": {"lower RhAl | TiN": {"spacing_of_the_two_first_layers_A": 1.74, "their_ranges_of_heights_A": [0.44, 0.26], "pairs_of_the_two_materials": {"Al-N": {"shortest_A": 1.88, "within_2.3_A": {"per_nm2": 13.2, "mean_A": 2.03}}, "Al-Ti": {"shortest_A": 2.79, "within_3.19_A": {"per_nm2": 7.9, "mean_A": 2.94}}, "Rh-N": {"shortest_A": 2.06, "within_2.56_A": {"per_nm2": 10.5, "mean_A": 2.23}}, "Rh-Ti": {"shortest_A": 2.91, "within_3.44_A": {"per_nm2": 9.2, "mean_A": 3.09}}}, "atoms_at_the_interface": {"lower RhAl": {"Al": {"atoms": 6, "mean_bader_charge_e": 2.17}, "Rh": {"atoms": 6, "mean_bader_charge_e": -1.45}}, "TiN": {"N": {"atoms": 10, "mean_bader_charge_e": -1.7}}}}, "TiN | upper RhAl": {"spacing_of_the_two_first_layers_A": 1.74, "their_ranges_of_heights_A": [0.26, 0.44], "pairs_of_the_two_materials": {"N-Al": {"shortest_A": 1.88, "within_2.3_A": {"per_nm2": 13.2, "mean_A": 2.03}}, "N-Rh": {"shortest_A": 2.06, "within_2.56_A": {"per_nm2": 10.5, "mean_A": 2.23}}, "Ti-Al": {"shortest_A": 2.79, "within_3.19_A": {"per_nm2": 7.9, "mean_A": 2.94}}, "Ti-Rh": {"shortest_A": 2.91, "within_3.44_A": {"per_nm2": 9.2, "mean_A": 3.09}}}, "atoms_at_the_interface": {"TiN": {"N": {"atoms": 10, "mean_bader_charge_e": -1.7}}, "upper RhAl": {"Rh": {"atoms": 6, "mean_bader_charge_e": -1.45}, "Al": {"atoms": 6, "mean_bader_charge_e": 2.17}}}}, "the leads' deeper relaxed planes": {"lower RhAl": {"Al": {"atoms": 12, "mean_bader_charge_e": 2.15}, "Rh": {"atoms": 12, "mean_bader_charge_e": -2.01}}, "upper RhAl": {"Rh": {"atoms": 12, "mean_bader_charge_e": -2.01}, "Al": {"atoms": 12, "mean_bader_charge_e": 2.15}}}, "net_bader_charge_e_per_nm2": {"lower RhAl": 8.1, "TiN": -16.2, "upper RhAl": 8.1}}, "structure": {"about": "The relaxed slab. Its first 24 atoms and its next 24 are perfect crystal, which the lower and the upper lead continue.", "cell_A": [[5.1671, 0.0, 0.0], [0.0, 14.7156, 0.0], [0.0, 0.0, 41.0]], "atoms_A": [["Al", 0.861, 9.81, 8.598], ["Al", 4.306, 12.263, 8.598], ["Al", 2.584, 0.0, 8.598], ["Al", 0.861, 2.453, 8.598], ["Al", 4.306, 4.905, 8.598], ["Al", 2.584, 7.358, 8.598], ["Rh", 3.445, 9.81, 8.598], ["Rh", 1.722, 12.263, 8.598], ["Rh", 0.0, 0.0, 8.598], ["Rh", 3.445, 2.453, 8.598], ["Rh", 1.722, 4.905, 8.598], ["Rh", 0.0, 7.358, 8.598], ["Al", 4.306, 8.584, 6.5], ["Al", 2.584, 11.037, 6.5], ["Al", 0.861, 13.489, 6.5], ["Al", 4.306, 1.226, 6.5], ["Al", 2.584, 3.679, 6.5], ["Al", 0.861, 6.132, 6.5], ["Rh", 1.722, 8.584, 6.5], ["Rh", 0.0, 11.037, 6.5], ["Rh", 3.445, 13.489, 6.5], ["Rh", 1.722, 1.226, 6.5], ["Rh", 0.0, 3.679, 6.5], ["Rh", 3.445, 6.132, 6.5], ["Rh", 4.198, 8.063, 31.833], ["Rh", 2.476, 10.516, 31.833], ["Rh", 0.754, 12.968, 31.833], ["Rh", 4.198, 0.705, 31.833], ["Rh", 2.476, 3.158, 31.833], ["Rh", 0.754, 5.61, 31.833], ["Al", 1.615, 8.063, 31.833], ["Al", 5.06, 10.516, 31.833], ["Al", 3.337, 12.968, 31.833], ["Al", 1.615, 0.705, 31.833], ["Al", 5.06, 3.158, 31.833], ["Al", 3.337, 5.61, 31.833], ["Rh", 0.754, 9.289, 33.932], ["Rh", 4.198, 11.742, 33.932], ["Rh", 2.476, 14.195, 33.932], ["Rh", 0.754, 1.932, 33.932], ["Rh", 4.198, 4.384, 33.932], ["Rh", 2.476, 6.837, 33.932], ["Al", 3.337, 9.289, 33.932], ["Al", 1.615, 11.742, 33.932], ["Al", 5.06, 14.195, 33.932], ["Al", 3.337, 1.932, 33.932], ["Al", 1.615, 4.384, 33.932], ["Al", 5.06, 6.837, 33.932], ["Al", 0.825, 13.514, 15.089], ["Al", 4.356, 1.201, 15.119], ["Al", 2.554, 3.647, 14.904], ["Al", 0.907, 6.097, 15.14], ["Al", 4.367, 8.595, 14.895], ["Al", 2.418, 11.124, 15.08], ["Rh", 3.396, 13.54, 14.785], ["Rh", 1.801, 1.207, 14.705], ["Rh", -0.003, 3.587, 14.736], ["Rh", 3.519, 6.006, 14.77], ["Rh", 1.827, 8.609, 14.83], ["Rh", 4.998, 11.093, 14.721], ["Al", 4.277, 12.293, 12.753], ["Al", 2.579, -0.011, 12.746], ["Al", 0.859, 2.445, 12.752], ["Al", 4.314, 4.89, 12.77], ["Al", 2.62, 7.352, 12.826], ["Al", 0.882, 9.808, 12.813], ["Rh", 1.721, 12.277, 12.809], ["Rh", 5.139, -0.009, 12.803], ["Rh", 3.449, 2.448, 12.726], ["Rh", 1.707, 4.914, 12.797], ["Rh", 0.055, 7.364, 12.826], ["Rh", 3.437, 9.809, 12.741], ["Al", 2.576, 11.035, 10.703], ["Al", 0.852, 13.488, 10.709], ["Al", 4.306, 1.22, 10.695], ["Al", 2.584, 3.686, 10.703], ["Al", 0.87, 6.137, 10.708], ["Al", 4.314, 8.581, 10.717], ["Rh", 0.007, 11.039, 10.688], ["Rh", 3.436, 13.487, 10.667], ["Rh", 1.71, 1.218, 10.671], ["Rh", 0.009, 3.685, 10.667], ["Rh", 3.455, 6.138, 10.696], ["Rh", 1.722, 8.576, 10.682], ["N", 4.654, 2.532, 16.601], ["N", 2.129, 4.009, 16.716], ["N", 4.72, 5.59, 16.6], ["N", 1.973, 6.975, 16.603], ["N", 4.617, 8.432, 16.748], ["N", 2.129, 9.966, 16.642], ["N", 4.669, 11.4, 16.74], ["N", 2.1, 12.807, 16.506], ["N", 4.73, 14.319, 16.487], ["N", 2.159, 1.094, 16.733], ["Ti", 0.461, 1.104, 17.67], ["Ti", 2.973, 2.559, 17.811], ["Ti", 0.376, 4.003, 17.628], ["Ti", 2.99, 5.524, 17.591], ["Ti", 0.345, 6.981, 17.847], ["Ti", 2.906, 8.452, 17.669], ["Ti", 0.364, 9.938, 17.586], ["Ti", 2.991, 11.4, 17.799], ["Ti", 0.364, 12.848, 17.804], ["Ti", 2.985, 14.314, 17.627], ["N", 1.232, 2.56, 18.981], ["N", 3.844, 4.052, 18.979], ["N", 1.236, 5.499, 19.005], ["N", 3.778, 6.967, 18.996], ["N", 1.218, 8.46, 18.996], ["N", 3.809, 9.91, 19.01], ["N", 1.231, 11.381, 19.0], ["N", 3.828, 12.873, 18.976], ["N", 1.277, 14.329, 18.969], ["N", 3.853, 1.076, 18.991], ["Ti", 2.077, 1.082, 20.208], ["Ti", 4.731, 2.569, 20.213], ["Ti", 2.1, 4.032, 20.216], ["Ti", 4.635, 5.495, 20.218], ["Ti", 2.122, 6.982, 20.224], ["Ti", 4.68, 8.46, 20.239], ["Ti", 2.026, 9.904, 20.215], ["Ti", 4.683, 11.39, 20.216], ["Ti", 2.174, 12.876, 20.216], ["Ti", 4.687, 14.32, 20.193], ["N", 2.963, 2.565, 21.427], ["N", 0.356, 4.012, 21.453], ["N", 2.967, 5.504, 21.451], ["N", 0.347, 6.988, 21.44], ["N", 2.922, 8.451, 21.463], ["N", 0.371, 9.907, 21.456], ["N", 2.968, 11.398, 21.431], ["N", 0.39, 12.87, 21.421], ["N", 2.982, 14.32, 21.436], ["N", 0.421, 1.097, 21.436], ["Ti", 3.855, 1.083, 22.585], ["Ti", 1.21, 2.54, 22.841], ["Ti", 3.823, 4.06, 22.803], ["Ti", 1.227, 5.505, 22.621], ["Ti", 3.739, 6.96, 22.761], ["Ti", 1.214, 8.465, 22.805], ["Ti", 3.835, 9.932, 22.628], ["Ti", 1.208, 11.38, 22.631], ["Ti", 3.836, 12.842, 22.847], ["Ti", 1.293, 14.328, 22.763], ["N", 4.647, 2.474, 23.832], ["N", 2.071, 4.055, 23.716], ["N", 4.713, 5.532, 23.83], ["N", 2.041, 6.97, 23.699], ["N", 4.636, 8.46, 23.945], ["N", 2.099, 9.973, 23.926], ["N", 4.698, 11.38, 23.692], ["N", 2.07, 12.814, 23.789], ["N", 4.749, 14.348, 23.683], ["N", 2.227, 1.089, 23.828], ["Rh", 4.201, 4.476, 25.695], ["Rh", 2.397, 6.856, 25.727], ["Rh", 0.802, 9.238, 25.646], ["Rh", 4.368, 11.686, 25.71], ["Rh", 2.372, 14.169, 25.601], ["Rh", 0.678, 2.058, 25.662], ["Al", 1.643, 4.417, 25.528], ["Al", 5.009, 6.863, 25.313], ["Al", 3.373, 9.265, 25.343], ["Al", 1.78, 11.654, 25.35], ["Al", 4.999, 14.184, 25.536], ["Al", 3.291, 1.966, 25.291], ["Rh", 0.749, 5.615, 27.706], ["Rh", 4.226, 8.073, 27.629], ["Rh", 2.477, 10.502, 27.622], ["Rh", 0.761, 12.969, 27.691], ["Rh", 4.143, 0.699, 27.606], ["Rh", 2.492, 3.149, 27.634], ["Al", 3.339, 5.618, 27.68], ["Al", 1.619, 8.074, 27.686], ["Al", 5.088, 10.486, 27.679], ["Al", 3.317, 12.97, 27.619], ["Al", 1.578, 0.711, 27.605], ["Al", 5.051, 3.174, 27.662], ["Rh", 2.488, 6.845, 29.761], ["Rh", 0.762, 9.292, 29.765], ["Rh", 4.191, 11.739, 29.744], ["Rh", 2.477, 14.202, 29.75], ["Rh", 0.744, 1.925, 29.736], ["Rh", 4.189, 4.378, 29.764], ["Al", 5.06, 6.843, 29.737], ["Al", 3.347, 9.291, 29.723], ["Al", 1.622, 11.743, 29.729], ["Al", 5.052, 14.198, 29.715], ["Al", 3.328, 1.926, 29.724], ["Al", 1.614, 4.377, 29.729]]}, "run_times": ["r²SCAN relaxation of a bulk crystal, in our DFT code (2 atoms): 10 s on 16 vCPUs (AMD EPYC).", "r²SCAN relaxation of a bulk crystal, in our DFT code (2 atoms): 5 s on 8 vCPUs (AMD EPYC).", "r²SCAN relaxation of the bulk crystals on their common plane lattice, in our DFT code (2 atoms): 104 s on 16 vCPUs (AMD EPYC).", "search for the stack's forms with the learned potentials PET-MAD-XS and PET-MAD, 2 runs (190 atoms): 1,065 to 1,179 s each on 16 vCPUs (AMD EPYC).", "r²SCAN relaxation of the stack, in our DFT code, 5 runs (188 to 190 atoms): 944 to 2,415 s each on 32 vCPUs (AMD EPYC 9755, Intel Xeon).", "r²SCAN single point of a strained bulk crystal, in our DFT code (2 atoms): 122 s on 16 vCPUs (Intel Xeon).", "r²SCAN single point, in our DFT code, 3 runs (130 to 190 atoms): 1,319 to 3,805 s each on 32 vCPUs (AMD EPYC, Intel Xeon).", "r²SCAN relaxation of one of the parted halves, in our DFT code (130 atoms): 316 s on 32 vCPUs (AMD EPYC 9755).", "PBEsol relaxation of a bulk crystal, in our DFT code (2 atoms): 12 s on 16 vCPUs (AMD EPYC).", "PBEsol single point, in our DFT code (130 atoms): 32 s on one H100.", "RPBE relaxation of a bulk crystal, in our DFT code (2 atoms): 14 s on 16 vCPUs (AMD EPYC).", "RPBE single point, in our DFT code (130 atoms): 34 s on one H100.", "r²SCAN relaxation of one of the parted halves, in our DFT code (60 atoms): 72 s on 16 vCPUs (AMD EPYC).", "r²SCAN single point, in our DFT code (60 atoms): 525 s on 16 vCPUs (AMD EPYC).", "PBEsol single point, in our DFT code (60 atoms): 320 s on 16 vCPUs (AMD EPYC).", "RPBE single point, in our DFT code (60 atoms): 251 s on 16 vCPUs (AMD EPYC).", "PBEsol single point, in our DFT code (190 atoms): 1,070 s on 32 vCPUs (Intel Xeon).", "RPBE single point, in our DFT code (190 atoms): 1,753 s on 32 vCPUs (Intel Xeon).", "r²SCAN transmission in our DFT code, 2 runs (310 atoms): 126 to 145 s each on one H100.", "PBEsol transmission in our DFT code (310 atoms): 115 s on one H100.", "LAK transmission in our DFT code (310 atoms): 160 s on one H100."]}